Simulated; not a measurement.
{"formula": "Ba(N3)2", "space_group": "P2_1/m", "property": "point defect", "of": {"defect": "P on N's site", "site": ["N", "2e", 0.3506, 0.25, 0.8923]}, "method": {"name": "r²SCAN supercell at one k-point, searched from several starting structures in PBEsol, corrected for its size, and set against HSE06's band edges", "program": "VASP 6.6.1, with our DFT code for the band edges and the permittivity, and pydefect 0.10.1 for the correction"}, "notes": ["An electron that might trap itself beside it wasn't sought. Only the nearest neighbours are listed, so longer bonds may be left out.", "The remaining notes are on the crystal's structure and ground state.", "r²SCAN makes azides too stable beside N₂. So an azide can seem stable though the real one would release energy by giving off N₂.", "The gap in r²SCAN is typically 20 to 30% too narrow, by our tests."], "caution": "Some of these results are doubtful; see the notes after them.", "values": {"stable_charges": null, "transition_levels": null, "formation_energy_with_fermi_level_at_valence_band_top_eV": null, "formation_energy_with_fermi_level_in_mid_gap_eV": null}, "structure": {"cell": {"a": 5.451, "b": 4.389, "c": 9.632, "beta": 99.26}, "sites": [["Ba", "2e", 0.1723, 0.25, 0.2174], ["N", "2e", 0.1384, 0.25, 0.9033], ["N", "2e", 0.3506, 0.25, 0.8923], ["N", "2e", 0.5613, 0.25, 0.8838], ["N", "2e", 0.709, 0.25, 0.3342], ["N", "2e", 0.7423, 0.25, 0.4576], ["N", "2e", 0.7752, 0.25, 0.5813]], "relaxed_in": "r²SCAN", "starting_structure": "a measured one from the Crystallography Open Database"}, "ground_state": {"method": "r²SCAN", "program": "our DFT code", "energy_above_hull_meV_per_atom": 65, "magnetic_order": "none"}, "notes_on_the_results": {"notes": ["Charges from +4 to −2 were calculated, in a supercell of 56 atoms whose images lie 10.3 Å apart. There, at one mean-value k-point, away from Γ, VASP relaxed 25 defect structures with PBEsol, and then, with r²SCAN, the best at each charge that the defect held. A relaxation stops, often at its first step in the second functional, once it is predicted to gain under 4 meV more in the first or 8 meV in the second, and that gain is counted. One that runs out of steps may have up to 50 meV left. The size correction (after Kumagai and Oba) uses a static permittivity of 5.3 to 8.1 by axis. Of three sites it is on the one that is lowest at a charge of 0, by 0.06 and 0.32 eV in PBEsol. Its other charges were started only there, and on another site its levels may differ. Of the six sites that N has, only three were calculated.", "The band edges are HSE06's, by our DFT code, 5.1 eV apart. Aligned by the mean electrostatic potential, HSE06's valence-band top lies 0.48 eV below r²SCAN's, and its conduction-band bottom 0.34 eV above r²SCAN's, whose gap is 4.27 eV with the supercell's settings. Unless it is said below, a deep level stays put while those edges move, so its depth changes by that edge's shift.", "The defect's levels aren't settled, since at a charge of +4 the whole cell rearranged. Started from the same rearrangement, the perfect supercell gains nothing that matters in PBEsol, so the rearrangement is the defect's own, and reaches too far for this cell.", "The study goes on without counting those runs of the defect, so none of the numbers below is settled. That leaves no calculated state at a charge of +4, though one there may be stable. It may lie far lower, so any formation energy below may be far too high, and any charge beyond those that were calculated is a guess. As the Fermi level rises through the gap, the defect's charge goes from +1 to 0, then −1, then −2. (+1/0) lies 1.19 eV above the valence-band top and 3.90 eV below the conduction-band bottom: its hole traps itself on a pair of N that were 2.90 Å apart. That comes from the closed shell's own orbital, counted from the band edge, which avoids the self-interaction that spreads such a carrier. This level moves with that edge, so HSE06's shift is no part of its depth. This study doesn't try the perfect crystal, which may trap a hole as deeply by itself. (0/−1) lies 2.94 eV above the valence-band top and 2.15 eV below the conduction-band bottom. (−1/−2) lies 3.84 eV above the valence-band top and 1.25 eV below the conduction-band bottom.", "At a charge of 0, it has 2 N at 1.51 Å, where N had 2 N at 1.17 Å, and lies 0.5 Å off the site. At a charge of −1, with one unpaired electron and 87% of the atoms' spin on two N and one P, it has 2 N at 1.54 Å, where N had 2 N at 1.17 Å, and lies 0.5 Å off the site. At a charge of −2, it has 2 N at 1.57 Å, where N had 2 N at 1.17 Å, and lies 0.5 Å off the site, and one N atom has moved 0.9 Å away from the defect's site. At a charge of +1 the defect has the trapped hole. It is shared by two N, which close from 2.90 to 2.70 Å and hold 48% and 35% of its orbital. A bond forms between one N and one P, which close from 2.91 to 1.85 Å.", "Formation energy, not settled: 3.83 eV with the Fermi level in mid-gap (2.64 eV at the valence-band top and 0.44 eV at the conduction-band bottom), with chemical potentials, counted from the elements at 0 K, of −2.93 eV for P and 0.00 eV for N, in equilibrium with solid BaN₂ from the Materials Project and solid Ba₃P₃N₇ (structure by analogy). By these energies the crystal can't form from N₂ at 1000 K and 1 bar (−1.03 eV for N), so, of the growths that its competing phases allow, the one that needs the least of that gas is taken, whether or not it is the best. These energies put the crystal 56 meV per atom above its competing phases of other formulas, so it is taken as level with them, which narrows the chemical potentials' range or fixes them.", "At a charge of −1 the defect can capture a hole from the valence-band top, which frees 2.94 eV. Its luminescence isn't settled, since its levels aren't, so these numbers are only for information. The atoms then move, by 6.5 amu^½ Å in mass-weighted distance, and give 1.23 eV to phonons, so the emission peaks at 1.71 eV. Of that relaxation, 0.39 eV is the correction for the cell's size, mostly for the ions' polarisation beyond it. The motion and its forces are only those within the cell. By the forces that set off that motion, the phonons' mean energy is 52 meV, and so the Huang–Rhys factor is 24. That makes the band 0.60 eV wide at half its height in the cold, and 0.68 eV at 300 K. The two states' parabolas cross 0.59 eV up, which is the classical barrier to capture without light. Any error in HSE06's gap passes into these energies.", "At a charge of +4 at least one starting structure didn't settle, or rearranged the whole cell, and is left out.", "These further numbers aren't settled. A state at a charge of +3 isn't counted, since this method can't put a further, loosely held hole on the same footing as the trapped first one. A state at a charge of +4 isn't counted, since the whole cell rearranged. If they are counted, then by r²SCAN's own states, at +4, +3, +2, +1, 0, −1 and −2, without the trapped one, (+3/+1) lies 0.06 eV above the valence-band top, and the uncounted state at a charge of +4 misses being stable by 0.67 eV."], "on_the_method": {"known_error": "This sort of defect wasn't checked systematically, but donors' levels deeper than 0.1 eV were 0.4 eV from measured ones on average, and anion vacancies' 0.6 eV; formation energies were 0.5 eV off for Schottky and Frenkel pairs, nearly all in halides, and a like calculation of neutral oxygen vacancies was 0.8 eV off."}}, "run_times": {"this_property": ["Our DFT code, r²SCAN single point (14 atoms, 48 k-points): 8 s on 4 vCPUs (AMD EPYC).", "Our DFT code, HSE06 single point with band energies (14 atoms, 24 k-points, bands at 1 k-point): 43 s on 16 vCPUs (AMD EPYC).", "Our DFT code, r²SCAN single point with band energies (14 atoms, 105 k-points, bands at 4 k-points): 11 s on 4 vCPUs (AMD EPYC).", "Our DFT code, r²SCAN DFPT Γ-point phonons, permittivity and Born charges with their ground state (14 atoms, 48 k-points, further k-points of its own for the field's response): 17 s on 16 vCPUs (AMD EPYC).", "pydefect, finite-size charge corrections, 41 runs: 2 to 6 s each on 4 vCPUs (AMD EPYC), summing to 2.2 min.", "Its runs, timed or not, include those on the perfect crystal, and any on an element, but not those behind its hull of competing phases."]}}